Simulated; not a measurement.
{"formula": "LuWO4", "space_group": "I4_1/a", "property": "band gap and magnetic moments under pressure", "method": {"name": "r²SCAN+U (U = 3 eV on W), from cells of slightly less and more volume with the shape and atoms relaxed, at 0 K", "program": "dft", "known_error": "In our tests of r²SCAN on nine mostly stiff crystals without moments, the gap's dE/d ln V was on average 1.0 eV from the measured one and its dE/dP 7 meV per GPa, though a soft crystal's error per GPa can be many times that, and those tests say nothing of a magnet's slopes."}, "notes": ["The slopes leave out spin–orbit coupling, which can change them.", "The remaining notes are on the crystal's structure and ground state.", "The gap in r²SCAN+U may be too narrow, but a U on Mo or W can also open a gap in a crystal that is really a metal.", "The magnetic orders were compared without spin–orbit coupling, which is strong on W, and can change which is lowest.", "r²SCAN+U can choose the wrong magnetic order, or give one to a crystal that really has none.", "A U can give moments to a compound with one d electron that really has none, as it does the metal SrVO₃, and VO₂, whose ions really pair."], "caution": "Some of these results are doubtful; see the notes after them.", "values": {"gap_slope_with_pressure_meV_per_GPa": null, "gap_slope_with_log_volume_eV": null, "least_direct_gap_slope_with_log_volume_eV": null, "log_moment_slope_with_log_volume": null, "hydrostatic_bulk_modulus_GPa": null}, "structure": {"origin_choice": 2, "cell": {"a": 5.154, "c": 10.831}, "sites": [["Lu", "4a", 0, 0.25, 0.125], ["W", "4b", 0, 0.25, 0.625], ["O", "16f", 0.1808, 0.0095, 0.2913]], "relaxed_in": "r²SCAN+U (U = 3 eV on W)", "starting_structure": "a calculated one from the Alexandria database"}, "ground_state": {"method": "r²SCAN+U", "program": "dft", "energy_above_hull_meV_per_atom": 38, "band_gap_eV": 1.63, "band_gap_with_spin_orbit_eV": 1.62, "magnetic_order": "antiferromagnetic"}, "notes_on_the_results": {"notes": ["Under pressure the cell has a strain that costs next to nothing, so no slope is given.", "A small strain leads to a lower energy, so the structure may be unstable, and these results are for it with its symmetry kept.", "The remaining notes are on the crystal's structure and ground state.", "Another structure of this formula, one from the Materials Project in space group P2/c, lies 29 meV per atom below the crystal."]}, "run_times": {"this_property": ["r²SCAN+U relaxation in a fixed cell, 7 runs (24 atoms, 140 k-points, spin-polarised): from 53 s (3 steps) to 2.6 min (7 steps) on 16 vCPUs (AMD EPYC), summing to 9.8 min."]}}